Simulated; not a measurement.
{"material": "amorphous BeSrO₂ on 4H-SiC", "family": "amorphous insulators on GaN and silicon carbide", "design": {"channel": "4H-SiC", "host": "Sr", "guest": "Be", "share": 0.5, "nitrogen": 0}, "what": "one periodic stack of amorphous BeSrO₂ and 4H-SiC(0001), with two interfaces", "formula": "Be28Sr28C120H24O68Si120", "method": "Quenched from the melt with the learned potential PET-MAD, and partly relaxed in r²SCAN with the channel's inner planes held. The barriers use this stack's line-up, HSE06 edges for the channel, and dielectric-dependent PBE0 edges for the vibrating glass. The channel is two mirrored halves, whose backs are capped with hydrogen and face each other across a gap.", "check_against_measurements": {"summary": "Barriers for holes were compared with 18 photoemission values from three groups, mostly of simple oxides on GaN. A change of insulator within one group's values was 0.63 eV off, against 1.03 eV for predicting no change, but among the metal oxides alone it was hardly better than predicting no change. Barriers for electrons failed the same check (1.6 eV off, no better than no change), and oxynitrides, the interface's own dipole and the other properties are unchecked.", "properties": {"barrier for holes": {"bar": "missed, with an error in a change of 0.63 eV, where 0.5 was allowed and predicting no change gives 1.03", "least_change_taken_as_resolved": "0.65 eV"}}, "failed": {"barrier for electrons": "an error in a change of 1.63 eV, against a bar of 0.50 and 1.60 for predicting no change"}}, "known_limit": "Against 12 measured cases on GaN and SiC, ten of this method's conduction edges were within about 0.8 eV, as often high as low. MgO's was about 3 eV too low, and that of an oxide of Al and Ti 1.5 eV too high. So a change in the barrier for electrons between insulators was no better than predicting none.", "caveats": ["By our own rule, a cell is partly crystallised if its cations' strongest Bragg peak is over half a perfect crystal's. Glassy ones have 0.15 to 0.4 of it, and some lie between.", "The hybrid's gaps of these glasses can miss those of real films by about 2 eV either way. Silica's is 9.9 eV against a measured 8.9 (Afanas'ev and Stesmans, 2000), and MgO's barriers on GaN are 2.3 eV for holes and 0.1 for electrons, against a measured 1.2 and 2.8 (Supardan and colleagues, 2019)."], "quench_ps": 13.8, "partly_crystallised": false, "strongest_bragg_peak_of_the_cations": 0.154, "barriers_ev": {"electrons": 0.446, "holes": 2.059}, "r2scan_gap_at_one_k_point_ev": 2.298, "largest_force_left_ev_angstrom": 0.156, "structure_from_learned_potential": {"lattice_angstrom": [[9.228, 5.328, 0.0], [-9.228, 5.328, 0.0], [0.0, 0.0, 48.367]], "sites_fractional": [["Si", 0.0017, 0.5028, 0.5669], ["Si", 0.1673, 0.833, 0.5656], ["Si", 0.9983, 0.0038, 0.5649], ["Si", 0.1662, 0.3317, 0.5658], ["Si", 0.3338, 0.6647, 0.5663], ["Si", 0.3307, 0.1636, 0.5659], ["Si", 0.4977, 0.4989, 0.5663], ["Si", 0.6651, 0.833, 0.5664], ["Si", 0.4961, 0.9999, 0.5673], ["Si", 0.667, 0.3366, 0.5669], ["Si", 0.8307, 0.6647, 0.5681], ["Si", 0.8299, 0.1616, 0.568], ["C", 0.168, 0.6668, 0.5532], ["C", 0.3319, 0.999, 0.5528], ["C", 0.1667, 0.1666, 0.5527], ["C", 0.3317, 0.4985, 0.5531], ["C", 0.4985, 0.834, 0.554], ["C", 0.4984, 0.3323, 0.5539], ["C", 0.6657, 0.6655, 0.554], ["C", 0.831, 0.9994, 0.5526], ["C", 0.6654, 0.167, 0.555], ["C", 0.8342, 0.5014, 0.5538], ["C", 0.9978, 0.8332, 0.5547], ["C", 0.9971, 0.3318, 0.5549], ["Si", 0.1671, 0.6666, 0.5144], ["Si", 0.3333, 0.9997, 0.5142], ["Si", 0.1668, 0.1668, 0.514], ["Si", 0.333, 0.4998, 0.5143], ["Si", 0.4996, 0.8337, 0.5148], ["Si", 0.4998, 0.3332, 0.5146], ["Si", 0.6667, 0.6664, 0.5148], ["Si", 0.8327, 0.0001, 0.5142], ["Si", 0.6666, 0.1667, 0.5151], ["Si", 0.8334, 0.5004, 0.5148], ["Si", 0.999, 0.8328, 0.5148], ["Si", 0.9989, 0.3328, 0.515], ["C", 0.1667, 0.5, 0.5016], ["C", 0.3333, 0.8333, 0.5016], ["C", 0.1667, 1.0, 0.5016], ["C", 0.3333, 0.3333, 0.5016], ["C", 0.5, 0.6667, 0.5016], ["C", 0.5, 0.1667, 0.5016], ["C", 0.6667, 0.5, 0.5016], ["C", 0.8333, 0.8333, 0.5016], ["C", 0.6667, 1.0, 0.5016], ["C", 0.8333, 0.3333, 0.5016], ["C", 0.0, 0.6667, 0.5016], ["C", 0.0, 0.1667, 0.5016], ["Si", 0.1667, 0.5, 0.4625], ["Si", 0.3333, 0.8333, 0.4625], ["Si", 0.1667, 1.0, 0.4625], ["Si", 0.3333, 0.3333, 0.4625], ["Si", 0.5, 0.6667, 0.4625], ["Si", 0.5, 0.1667, 0.4625], ["Si", 0.6667, 0.5, 0.4625], ["Si", 0.8333, 0.8333, 0.4625], ["Si", 0.6667, 1.0, 0.4625], ["Si", 0.8333, 0.3333, 0.4625], ["Si", 0.0, 0.6667, 0.4625], ["Si", 0.0, 0.1667, 0.4625], ["C", 0.1667, 0.6667, 0.4494], ["C", 0.3333, 0.0, 0.4494], ["C", 0.1667, 0.1667, 0.4494], ["C", 0.3333, 0.5, 0.4494], ["C", 0.5, 0.8333, 0.4494], ["C", 0.5, 0.3333, 0.4494], ["C", 0.6667, 0.6667, 0.4494], ["C", 0.8333, 0.0, 0.4494], ["C", 0.6667, 0.1667, 0.4494], ["C", 0.8333, 0.5, 0.4494], ["C", 0.0, 0.8333, 0.4494], ["C", 0.0, 0.3333, 0.4494], ["Si", 0.1667, 0.6667, 0.4104], ["Si", 0.3333, 0.0, 0.4104], ["Si", 0.1667, 0.1667, 0.4104], ["Si", 0.3333, 0.5, 0.4104], ["Si", 0.5, 0.8333, 0.4104], ["Si", 0.5, 0.3333, 0.4104], ["Si", 0.6667, 0.6667, 0.4104], ["Si", 0.8333, 0.0, 0.4104], ["Si", 0.6667, 0.1667, 0.4104], ["Si", 0.8333, 0.5, 0.4104], ["Si", 0.0, 0.8333, 0.4104], ["Si", 0.0, 0.3333, 0.4104], ["C", 1.0, 0.5, 0.3975], ["C", 0.1667, 0.8333, 0.3975], ["C", 0.0, 0.0, 0.3975], ["C", 0.1667, 0.3333, 0.3975], ["C", 0.3333, 0.6667, 0.3975], ["C", 0.3333, 0.1667, 0.3975], ["C", 0.5, 0.5, 0.3975], ["C", 0.6667, 0.8333, 0.3975], ["C", 0.5, 1.0, 0.3975], ["C", 0.6667, 0.3333, 0.3975], ["C", 0.8333, 0.6667, 0.3975], ["C", 0.8333, 0.1667, 0.3975], ["Si", 1.0, 0.5, 0.3584], ["Si", 0.1667, 0.8333, 0.3584], ["Si", 0.0, 0.0, 0.3584], ["Si", 0.1667, 0.3333, 0.3584], ["Si", 0.3333, 0.6667, 0.3584], ["Si", 0.3333, 0.1667, 0.3584], ["Si", 0.5, 0.5, 0.3584], ["Si", 0.6667, 0.8333, 0.3584], ["Si", 0.5, 1.0, 0.3584], ["Si", 0.6667, 0.3333, 0.3584], ["Si", 0.8333, 0.6667, 0.3584], ["Si", 0.8333, 0.1667, 0.3584], ["C", 0.1667, 0.6667, 0.3453], ["C", 0.3333, 0.0, 0.3453], ["C", 0.1667, 0.1667, 0.3453], ["C", 0.3333, 0.5, 0.3453], ["C", 0.5, 0.8333, 0.3453], ["C", 0.5, 0.3333, 0.3453], ["C", 0.6667, 0.6667, 0.3453], ["C", 0.8333, 0.0, 0.3453], ["C", 0.6667, 0.1667, 0.3453], ["C", 0.8333, 0.5, 0.3453], ["C", 0.0, 0.8333, 0.3453], ["C", 0.0, 0.3333, 0.3453], ["H", 0.1667, 0.6667, 0.3232], ["H", 0.3333, 0.0, 0.3232], ["H", 0.1667, 0.1667, 0.3232], ["H", 0.3333, 0.5, 0.3232], ["H", 0.5, 0.8333, 0.3232], ["H", 0.5, 0.3333, 0.3232], ["H", 0.6667, 0.6667, 0.3232], ["H", 0.8333, 0.0, 0.3232], ["H", 0.6667, 0.1667, 0.3232], ["H", 0.8333, 0.5, 0.3232], ["H", 0.0, 0.8333, 0.3232], ["H", 0.0, 0.3333, 0.3232], ["Si", 0.0058, 0.5047, 0.9972], ["Si", 0.1676, 0.8375, 0.9996], ["Si", 0.0058, 0.0086, 0.0013], ["Si", 0.1707, 0.3348, 0.9996], ["Si", 0.342, 0.6811, 0.9971], ["Si", 0.3339, 0.1665, 0.0007], ["Si", 0.506, 0.5059, 0.9981], ["Si", 0.6761, 0.8426, 0.002], ["Si", 0.5058, 0.006, 0.0031], ["Si", 0.6696, 0.3426, 0.9995], ["Si", 0.8377, 0.6718, 0.0003], ["Si", 0.8342, 0.1705, 0.9992], ["C", 0.1714, 0.6717, 0.0114], ["C", 0.3354, 0.002, 0.0136], ["C", 0.1716, 0.1709, 0.014], ["C", 0.3379, 0.5084, 0.0103], ["C", 0.5058, 0.8377, 0.0137], ["C", 0.5, 0.3368, 0.0123], ["C", 0.6697, 0.671, 0.0129], ["C", 0.8397, 0.0084, 0.0142], ["C", 0.6712, 0.1757, 0.0132], ["C", 0.8391, 0.505, 0.0125], ["C", 0.0026, 0.8387, 0.0129], ["C", 0.0029, 0.3364, 0.0116], ["Si", 0.1674, 0.6671, 0.0512], ["Si", 0.3332, 0.0001, 0.0525], ["Si", 0.1674, 0.1675, 0.0526], ["Si", 0.3343, 0.5021, 0.051], ["Si", 0.5002, 0.8329, 0.0525], ["Si", 0.4999, 0.3341, 0.0518], ["Si", 0.6668, 0.6669, 0.052], ["Si", 0.8346, 0.0018, 0.0526], ["Si", 0.6681, 0.169, 0.0522], ["Si", 0.8347, 0.5007, 0.0516], ["Si", 0.0003, 0.8338, 0.0521], ["Si", 0.0002, 0.3338, 0.0513], ["C", 0.1667, 0.5, 0.065], ["C", 0.3333, 0.8333, 0.065], ["C", 0.1667, 1.0, 0.065], ["C", 0.3333, 0.3333, 0.065], ["C", 0.5, 0.6667, 0.065], ["C", 0.5, 0.1667, 0.065], ["C", 0.6667, 0.5, 0.065], ["C", 0.8333, 0.8333, 0.065], ["C", 0.6667, 1.0, 0.065], ["C", 0.8333, 0.3333, 0.065], ["C", 0.0, 0.6667, 0.065], ["C", 0.0, 0.1667, 0.065], ["Si", 0.1667, 0.5, 0.1041], ["Si", 0.3333, 0.8333, 0.1041], ["Si", 0.1667, 1.0, 0.1041], ["Si", 0.3333, 0.3333, 0.1041], ["Si", 0.5, 0.6667, 0.1041], ["Si", 0.5, 0.1667, 0.1041], ["Si", 0.6667, 0.5, 0.1041], ["Si", 0.8333, 0.8333, 0.1041], ["Si", 0.6667, 1.0, 0.1041], ["Si", 0.8333, 0.3333, 0.1041], ["Si", 0.0, 0.6667, 0.1041], ["Si", 0.0, 0.1667, 0.1041], ["C", 0.1667, 0.6667, 0.1172], ["C", 0.3333, 0.0, 0.1172], ["C", 0.1667, 0.1667, 0.1172], ["C", 0.3333, 0.5, 0.1172], ["C", 0.5, 0.8333, 0.1172], ["C", 0.5, 0.3333, 0.1172], ["C", 0.6667, 0.6667, 0.1172], ["C", 0.8333, 0.0, 0.1172], ["C", 0.6667, 0.1667, 0.1172], ["C", 0.8333, 0.5, 0.1172], ["C", 0.0, 0.8333, 0.1172], ["C", 0.0, 0.3333, 0.1172], ["Si", 0.1667, 0.6667, 0.1562], ["Si", 0.3333, 0.0, 0.1562], ["Si", 0.1667, 0.1667, 0.1562], ["Si", 0.3333, 0.5, 0.1562], ["Si", 0.5, 0.8333, 0.1562], ["Si", 0.5, 0.3333, 0.1562], ["Si", 0.6667, 0.6667, 0.1562], ["Si", 0.8333, 0.0, 0.1562], ["Si", 0.6667, 0.1667, 0.1562], ["Si", 0.8333, 0.5, 0.1562], ["Si", 0.0, 0.8333, 0.1562], ["Si", 0.0, 0.3333, 0.1562], ["C", 1.0, 0.5, 0.1691], ["C", 0.1667, 0.8333, 0.1691], ["C", 0.0, 0.0, 0.1691], ["C", 0.1667, 0.3333, 0.1691], ["C", 0.3333, 0.6667, 0.1691], ["C", 0.3333, 0.1667, 0.1691], ["C", 0.5, 0.5, 0.1691], ["C", 0.6667, 0.8333, 0.1691], ["C", 0.5, 1.0, 0.1691], ["C", 0.6667, 0.3333, 0.1691], ["C", 0.8333, 0.6667, 0.1691], ["C", 0.8333, 0.1667, 0.1691], ["Si", 1.0, 0.5, 0.2082], ["Si", 0.1667, 0.8333, 0.2082], ["Si", 0.0, 0.0, 0.2082], ["Si", 0.1667, 0.3333, 0.2082], ["Si", 0.3333, 0.6667, 0.2082], ["Si", 0.3333, 0.1667, 0.2082], ["Si", 0.5, 0.5, 0.2082], ["Si", 0.6667, 0.8333, 0.2082], ["Si", 0.5, 1.0, 0.2082], ["Si", 0.6667, 0.3333, 0.2082], ["Si", 0.8333, 0.6667, 0.2082], ["Si", 0.8333, 0.1667, 0.2082], ["C", 0.1667, 0.6667, 0.2213], ["C", 0.3333, 0.0, 0.2213], ["C", 0.1667, 0.1667, 0.2213], ["C", 0.3333, 0.5, 0.2213], ["C", 0.5, 0.8333, 0.2213], ["C", 0.5, 0.3333, 0.2213], ["C", 0.6667, 0.6667, 0.2213], ["C", 0.8333, 0.0, 0.2213], ["C", 0.6667, 0.1667, 0.2213], ["C", 0.8333, 0.5, 0.2213], ["C", 0.0, 0.8333, 0.2213], ["C", 0.0, 0.3333, 0.2213], ["H", 0.1667, 0.6667, 0.2434], ["H", 0.3333, 0.0, 0.2434], ["H", 0.1667, 0.1667, 0.2434], ["H", 0.3333, 0.5, 0.2434], ["H", 0.5, 0.8333, 0.2434], ["H", 0.5, 0.3333, 0.2434], ["H", 0.6667, 0.6667, 0.2434], ["H", 0.8333, 0.0, 0.2434], ["H", 0.6667, 0.1667, 0.2434], ["H", 0.8333, 0.5, 0.2434], ["H", 0.0, 0.8333, 0.2434], ["H", 0.0, 0.3333, 0.2434], ["Sr", 0.6081, 0.9223, 0.7193], ["Sr", 0.4034, 0.3133, 0.6396], ["Sr", 0.1272, 0.4455, 0.6377], ["O", 0.355, 0.0351, 0.6464], ["Be", 0.9253, 0.0948, 0.8346], ["Sr", 0.2389, 0.3797, 0.7339], ["O", 0.6884, 0.4658, 0.8216], ["O", 0.7073, 0.5319, 0.9203], ["O", 0.9967, 0.3466, 0.7153], ["O", 0.4186, 0.5762, 0.8239], ["O", 0.9129, 0.7016, 0.7942], ["Be", 0.664, 0.0038, 0.9562], ["O", 0.1263, 0.1849, 0.6458], ["Be", 0.7538, 0.6332, 0.8097], ["Be", 0.93, 0.267, 0.6877], ["O", 0.5959, 0.1858, 0.9027], ["O", 0.8278, 0.9434, 0.6427], ["O", 0.2039, 0.1983, 0.9207], ["Sr", 0.9938, 0.0705, 0.8923], ["O", 0.8974, 0.3267, 0.6625], ["Be", 0.7586, 0.8837, 0.8243], ["O", 0.041, 0.2181, 0.8493], ["O", 0.0952, 0.6493, 0.7103], ["O", 0.3624, 0.7133, 0.9627], ["Sr", 0.4085, 0.8253, 0.6412], ["Be", 0.7203, 0.5019, 0.6171], ["O", 0.848, 0.8844, 0.9235], ["Sr", 0.1976, 0.4877, 0.9319], ["Be", 0.728, 0.3683, 0.8055], ["Be", 0.2275, 0.7104, 0.7306], ["Be", 0.8073, 0.9797, 0.6127], ["O", 0.9938, 0.0247, 0.599], ["Sr", 0.3854, 0.1046, 0.7557], ["O", 0.442, 0.6101, 0.8906], ["O", 0.0133, 0.1432, 0.7445], ["O", 0.8075, 0.15, 0.9653], ["O", 0.6161, 0.8436, 0.8052], ["Be", 0.7909, 0.0114, 0.6662], ["Be", 0.2881, 0.9931, 0.9528], ["Be", 0.7645, 0.2997, 0.7555], ["O", 0.6699, 0.355, 0.6007], ["O", 0.1755, 0.3138, 0.9664], ["O", 0.8532, 0.3442, 0.8136], ["Be", 0.8849, 0.817, 0.7073], ["Sr", 0.034, 0.8821, 0.8304], ["Be", 0.6989, 0.5282, 0.9533], ["O", 0.6305, 0.6218, 0.7867], ["O", 0.4785, 0.0053, 0.6013], ["O", 0.0793, 0.9077, 0.8787], ["O", 0.4248, 0.9698, 0.843], ["Sr", 0.6799, 0.1935, 0.6358], ["O", 0.8225, 0.1371, 0.6019], ["O", 0.166, 0.318, 0.5996], ["Sr", 0.9091, 0.5487, 0.6758], ["Sr", 0.5111, 0.8056, 0.8549], ["Sr", 0.0213, 0.8813, 0.6341], ["O", 0.0197, 0.5258, 0.6005], ["O", 0.7678, 0.013, 0.8477], ["Be", 0.1633, 0.1742, 0.9516], ["O", 0.921, 0.7815, 0.6786], ["O", 0.829, 0.6694, 0.9667], ["O", 0.3597, 0.9649, 0.9274], ["Sr", 0.5943, 0.709, 0.9287], ["Sr", 0.4656, 0.3082, 0.928], ["Sr", 0.3363, 0.0788, 0.8783], ["O", 0.4137, 0.3354, 0.7532], ["Be", 0.0279, 0.5028, 0.7296], ["Sr", 0.6291, 0.5356, 0.8676], ["Sr", 0.0282, 0.5623, 0.7884], ["Be", 0.0751, 0.1478, 0.6759], ["O", 0.0192, 0.9117, 0.7263], ["O", 0.911, 0.0058, 0.8088], ["O", 0.6789, 0.4783, 0.6477], ["O", 0.1258, 0.6858, 0.6457], ["O", 0.668, 0.3658, 0.9659], ["O", 0.8745, 0.4545, 0.7464], ["Be", 0.4246, 0.5839, 0.615], ["Sr", 0.6661, 0.6975, 0.6621], ["O", 0.1808, 0.5729, 0.7495], ["Sr", 0.8675, 0.8714, 0.767], ["O", 0.4916, 0.5025, 0.6002], ["O", 0.7269, 0.7616, 0.7177], ["O", 0.1767, 0.1586, 0.6995], ["O", 0.0092, 0.3912, 0.8986], ["Be", 0.4274, 0.8744, 0.9475], ["O", 0.5173, 0.0016, 0.9696], ["O", 0.1712, 0.8529, 0.9659], ["O", 0.6722, 0.8437, 0.5998], ["O", 0.1714, 0.8287, 0.5998], ["O", 0.4068, 0.5731, 0.6463], ["O", 0.7614, 0.745, 0.8354], ["O", 0.5784, 0.9388, 0.9273], ["O", 0.3553, 0.8715, 0.728], ["Be", 0.8588, 0.9306, 0.9525], ["O", 0.8262, 0.6531, 0.6024], ["O", 0.289, 0.0398, 0.8003], ["O", 0.4082, 0.3128, 0.8598], ["O", 0.3407, 0.6528, 0.6003], ["O", 0.7015, 0.8753, 0.9681], ["O", 0.0134, 0.5024, 0.9638], ["Be", 0.3549, 0.0333, 0.6148], ["Sr", 0.434, 0.3605, 0.8079], ["Sr", 0.9823, 0.7595, 0.923], ["Be", 0.5251, 0.0431, 0.917], ["Be", 0.0635, 0.0718, 0.7227], ["Sr", 0.8204, 0.3378, 0.9323], ["O", 0.6439, 0.2777, 0.7773], ["Be", 0.1026, 0.6767, 0.6149], ["Sr", 0.6629, 0.5145, 0.7485], ["O", 0.7644, 0.1571, 0.7462], ["Sr", 0.2602, 0.423, 0.8623], ["Sr", 0.8409, 0.2733, 0.8627], ["Sr", 0.1922, 0.8981, 0.6926], ["O", 0.5303, 0.5117, 0.9642], ["O", 0.3211, 0.145, 0.5997], ["Be", 0.9214, 0.2078, 0.7353], ["Be", 0.092, 0.1721, 0.615], ["O", 0.01, 0.0228, 0.9669], ["Be", 0.3676, 0.0039, 0.8196], ["Be", 0.5441, 0.676, 0.8042], ["O", 0.3125, 0.142, 0.9662], ["O", 0.9172, 0.1133, 0.6862], ["Sr", 0.7157, 0.0923, 0.7977], ["O", 0.63, 0.9645, 0.6712]]}, "structure_after_r2scan": {"lattice_angstrom": [[9.228, 5.328, 0.0], [-9.228, 5.328, 0.0], [0.0, 0.0, 48.367]], "sites_fractional": [["Si", 0.9995, 0.5007, 0.5668], ["Si", 0.1648, 0.8304, 0.5659], ["Si", 0.9978, 0.0022, 0.5652], ["Si", 0.1647, 0.3301, 0.5661], ["Si", 0.3311, 0.6626, 0.5661], ["Si", 0.3294, 0.1619, 0.5661], ["Si", 0.4962, 0.4977, 0.5664], ["Si", 0.6651, 0.8314, 0.5666], ["Si", 0.4941, 0.9973, 0.5672], ["Si", 0.6657, 0.3326, 0.5662], ["Si", 0.8275, 0.661, 0.5683], ["Si", 0.8293, 0.1608, 0.5676], ["C", 0.166, 0.6652, 0.5532], ["C", 0.33, 0.9969, 0.553], ["C", 0.1657, 0.1654, 0.5529], ["C", 0.3302, 0.4966, 0.5531], ["C", 0.4978, 0.832, 0.5543], ["C", 0.4972, 0.3309, 0.554], ["C", 0.6641, 0.6639, 0.5541], ["C", 0.8306, 0.998, 0.5527], ["C", 0.6637, 0.1638, 0.5546], ["C", 0.8326, 0.4993, 0.5537], ["C", 0.9958, 0.831, 0.5551], ["C", 0.9966, 0.3309, 0.5548], ["Si", 0.1668, 0.6664, 0.5144], ["Si", 0.3328, 0.9993, 0.5143], ["Si", 0.1667, 0.1666, 0.5142], ["Si", 0.3327, 0.4992, 0.5144], ["Si", 0.4996, 0.8333, 0.5149], ["Si", 0.4993, 0.3329, 0.5147], ["Si", 0.6665, 0.6661, 0.5149], ["Si", 0.8327, 0.9997, 0.5143], ["Si", 0.6662, 0.1659, 0.515], ["Si", 0.8333, 0.5002, 0.5147], ["Si", 0.9986, 0.8324, 0.515], ["Si", 0.999, 0.3328, 0.515], ["C", 0.1667, 0.5, 0.5016], ["C", 0.3333, 0.8333, 0.5016], ["C", 0.1667, 1.0, 0.5016], ["C", 0.3333, 0.3333, 0.5016], ["C", 0.5, 0.6667, 0.5016], ["C", 0.5, 0.1667, 0.5016], ["C", 0.6667, 0.5, 0.5016], ["C", 0.8333, 0.8333, 0.5016], ["C", 0.6667, 1.0, 0.5016], ["C", 0.8333, 0.3333, 0.5016], ["C", 0.0, 0.6667, 0.5016], ["C", 0.0, 0.1667, 0.5016], ["Si", 0.1667, 0.5, 0.4625], ["Si", 0.3333, 0.8333, 0.4625], ["Si", 0.1667, 1.0, 0.4625], ["Si", 0.3333, 0.3333, 0.4625], ["Si", 0.5, 0.6667, 0.4625], ["Si", 0.5, 0.1667, 0.4625], ["Si", 0.6667, 0.5, 0.4625], ["Si", 0.8333, 0.8333, 0.4625], ["Si", 0.6667, 1.0, 0.4625], ["Si", 0.8333, 0.3333, 0.4625], ["Si", 0.0, 0.6667, 0.4625], ["Si", 0.0, 0.1667, 0.4625], ["C", 0.1667, 0.6667, 0.4494], ["C", 0.3333, 0.0, 0.4494], ["C", 0.1667, 0.1667, 0.4494], ["C", 0.3333, 0.5, 0.4494], ["C", 0.5, 0.8333, 0.4494], ["C", 0.5, 0.3333, 0.4494], ["C", 0.6667, 0.6667, 0.4494], ["C", 0.8333, 0.0, 0.4494], ["C", 0.6667, 0.1667, 0.4494], ["C", 0.8333, 0.5, 0.4494], ["C", 0.0, 0.8333, 0.4494], ["C", 0.0, 0.3333, 0.4494], ["Si", 0.1667, 0.6667, 0.4104], ["Si", 0.3333, 0.0, 0.4104], ["Si", 0.1667, 0.1667, 0.4104], ["Si", 0.3333, 0.5, 0.4104], ["Si", 0.5, 0.8333, 0.4104], ["Si", 0.5, 0.3333, 0.4104], ["Si", 0.6667, 0.6667, 0.4104], ["Si", 0.8333, 0.0, 0.4104], ["Si", 0.6667, 0.1667, 0.4104], ["Si", 0.8333, 0.5, 0.4104], ["Si", 0.0, 0.8333, 0.4104], ["Si", 0.0, 0.3333, 0.4104], ["C", 1.0, 0.5, 0.3975], ["C", 0.1667, 0.8333, 0.3975], ["C", 0.0, 0.0, 0.3975], ["C", 0.1667, 0.3333, 0.3975], ["C", 0.3333, 0.6667, 0.3975], ["C", 0.3333, 0.1667, 0.3975], ["C", 0.5, 0.5, 0.3975], ["C", 0.6667, 0.8333, 0.3975], ["C", 0.5, 1.0, 0.3975], ["C", 0.6667, 0.3333, 0.3975], ["C", 0.8333, 0.6667, 0.3975], ["C", 0.8333, 0.1667, 0.3975], ["Si", 1.0, 0.5, 0.3584], ["Si", 0.1667, 0.8333, 0.3584], ["Si", 0.0, 0.0, 0.3584], ["Si", 0.1667, 0.3333, 0.3584], ["Si", 0.3333, 0.6667, 0.3584], ["Si", 0.3333, 0.1667, 0.3584], ["Si", 0.5, 0.5, 0.3584], ["Si", 0.6667, 0.8333, 0.3584], ["Si", 0.5, 1.0, 0.3584], ["Si", 0.6667, 0.3333, 0.3584], ["Si", 0.8333, 0.6667, 0.3584], ["Si", 0.8333, 0.1667, 0.3584], ["C", 0.1667, 0.6667, 0.3453], ["C", 0.3333, 0.0, 0.3453], ["C", 0.1667, 0.1667, 0.3453], ["C", 0.3333, 0.5, 0.3453], ["C", 0.5, 0.8333, 0.3453], ["C", 0.5, 0.3333, 0.3453], ["C", 0.6667, 0.6667, 0.3453], ["C", 0.8333, 0.0, 0.3453], ["C", 0.6667, 0.1667, 0.3453], ["C", 0.8333, 0.5, 0.3453], ["C", 0.0, 0.8333, 0.3453], ["C", 0.0, 0.3333, 0.3453], ["H", 0.1667, 0.6667, 0.3232], ["H", 0.3333, 0.0, 0.3232], ["H", 0.1667, 0.1667, 0.3232], ["H", 0.3333, 0.5, 0.3232], ["H", 0.5, 0.8333, 0.3232], ["H", 0.5, 0.3333, 0.3232], ["H", 0.6667, 0.6667, 0.3232], ["H", 0.8333, 0.0, 0.3232], ["H", 0.6667, 0.1667, 0.3232], ["H", 0.8333, 0.5, 0.3232], ["H", 0.0, 0.8333, 0.3232], ["H", 0.0, 0.3333, 0.3232], ["Si", 0.0041, 0.5013, 0.997], ["Si", 0.1656, 0.8339, 0.9998], ["Si", 0.0036, 0.0046, 0.0015], ["Si", 0.1693, 0.3309, 0.9992], ["Si", 0.3397, 0.6769, 0.9973], ["Si", 0.3327, 0.1633, 0.0012], ["Si", 0.5041, 0.502, 0.9982], ["Si", 0.6733, 0.8384, 0.0024], ["Si", 0.5042, 0.0024, 0.0032], ["Si", 0.6681, 0.3385, 0.9998], ["Si", 0.8349, 0.6676, 0.0005], ["Si", 0.8323, 0.1666, 0.9992], ["C", 0.1694, 0.6685, 0.0114], ["C", 0.3342, 0.9988, 0.0137], ["C", 0.17, 0.1679, 0.014], ["C", 0.336, 0.5047, 0.0102], ["C", 0.5037, 0.8343, 0.0139], ["C", 0.499, 0.3337, 0.0125], ["C", 0.6677, 0.6678, 0.0131], ["C", 0.8378, 0.0049, 0.0142], ["C", 0.6697, 0.1723, 0.0133], ["C", 0.8378, 0.5018, 0.0126], ["C", 0.0007, 0.8353, 0.013], ["C", 0.0019, 0.3334, 0.0112], ["Si", 0.167, 0.6665, 0.0511], ["Si", 0.3331, 0.9995, 0.0525], ["Si", 0.1671, 0.1669, 0.0525], ["Si", 0.3339, 0.5013, 0.0508], ["Si", 0.4998, 0.8323, 0.0525], ["Si", 0.4996, 0.3334, 0.0518], ["Si", 0.6663, 0.6663, 0.0521], ["Si", 0.8344, 0.0013, 0.0526], ["Si", 0.6679, 0.1685, 0.0522], ["Si", 0.8346, 0.5, 0.0516], ["Si", 0.9998, 0.8332, 0.0521], ["Si", 0.9999, 0.3332, 0.0511], ["C", 0.1667, 0.5, 0.065], ["C", 0.3333, 0.8333, 0.065], ["C", 0.1667, 1.0, 0.065], ["C", 0.3333, 0.3333, 0.065], ["C", 0.5, 0.6667, 0.065], ["C", 0.5, 0.1667, 0.065], ["C", 0.6667, 0.5, 0.065], ["C", 0.8333, 0.8333, 0.065], ["C", 0.6667, 1.0, 0.065], ["C", 0.8333, 0.3333, 0.065], ["C", 0.0, 0.6667, 0.065], ["C", 0.0, 0.1667, 0.065], ["Si", 0.1667, 0.5, 0.1041], ["Si", 0.3333, 0.8333, 0.1041], ["Si", 0.1667, 1.0, 0.1041], ["Si", 0.3333, 0.3333, 0.1041], ["Si", 0.5, 0.6667, 0.1041], ["Si", 0.5, 0.1667, 0.1041], ["Si", 0.6667, 0.5, 0.1041], ["Si", 0.8333, 0.8333, 0.1041], ["Si", 0.6667, 1.0, 0.1041], ["Si", 0.8333, 0.3333, 0.1041], ["Si", 0.0, 0.6667, 0.1041], ["Si", 0.0, 0.1667, 0.1041], ["C", 0.1667, 0.6667, 0.1172], ["C", 0.3333, 0.0, 0.1172], ["C", 0.1667, 0.1667, 0.1172], ["C", 0.3333, 0.5, 0.1172], ["C", 0.5, 0.8333, 0.1172], ["C", 0.5, 0.3333, 0.1172], ["C", 0.6667, 0.6667, 0.1172], ["C", 0.8333, 0.0, 0.1172], ["C", 0.6667, 0.1667, 0.1172], ["C", 0.8333, 0.5, 0.1172], ["C", 0.0, 0.8333, 0.1172], ["C", 0.0, 0.3333, 0.1172], ["Si", 0.1667, 0.6667, 0.1562], ["Si", 0.3333, 0.0, 0.1562], ["Si", 0.1667, 0.1667, 0.1562], ["Si", 0.3333, 0.5, 0.1562], ["Si", 0.5, 0.8333, 0.1562], ["Si", 0.5, 0.3333, 0.1562], ["Si", 0.6667, 0.6667, 0.1562], ["Si", 0.8333, 0.0, 0.1562], ["Si", 0.6667, 0.1667, 0.1562], ["Si", 0.8333, 0.5, 0.1562], ["Si", 0.0, 0.8333, 0.1562], ["Si", 0.0, 0.3333, 0.1562], ["C", 1.0, 0.5, 0.1691], ["C", 0.1667, 0.8333, 0.1691], ["C", 0.0, 0.0, 0.1691], ["C", 0.1667, 0.3333, 0.1691], ["C", 0.3333, 0.6667, 0.1691], ["C", 0.3333, 0.1667, 0.1691], ["C", 0.5, 0.5, 0.1691], ["C", 0.6667, 0.8333, 0.1691], ["C", 0.5, 1.0, 0.1691], ["C", 0.6667, 0.3333, 0.1691], ["C", 0.8333, 0.6667, 0.1691], ["C", 0.8333, 0.1667, 0.1691], ["Si", 1.0, 0.5, 0.2082], ["Si", 0.1667, 0.8333, 0.2082], ["Si", 0.0, 0.0, 0.2082], ["Si", 0.1667, 0.3333, 0.2082], ["Si", 0.3333, 0.6667, 0.2082], ["Si", 0.3333, 0.1667, 0.2082], ["Si", 0.5, 0.5, 0.2082], ["Si", 0.6667, 0.8333, 0.2082], ["Si", 0.5, 1.0, 0.2082], ["Si", 0.6667, 0.3333, 0.2082], ["Si", 0.8333, 0.6667, 0.2082], ["Si", 0.8333, 0.1667, 0.2082], ["C", 0.1667, 0.6667, 0.2213], ["C", 0.3333, 0.0, 0.2213], ["C", 0.1667, 0.1667, 0.2213], ["C", 0.3333, 0.5, 0.2213], ["C", 0.5, 0.8333, 0.2213], ["C", 0.5, 0.3333, 0.2213], ["C", 0.6667, 0.6667, 0.2213], ["C", 0.8333, 0.0, 0.2213], ["C", 0.6667, 0.1667, 0.2213], ["C", 0.8333, 0.5, 0.2213], ["C", 0.0, 0.8333, 0.2213], ["C", 0.0, 0.3333, 0.2213], ["H", 0.1667, 0.6667, 0.2434], ["H", 0.3333, 0.0, 0.2434], ["H", 0.1667, 0.1667, 0.2434], ["H", 0.3333, 0.5, 0.2434], ["H", 0.5, 0.8333, 0.2434], ["H", 0.5, 0.3333, 0.2434], ["H", 0.6667, 0.6667, 0.2434], ["H", 0.8333, 0.0, 0.2434], ["H", 0.6667, 0.1667, 0.2434], ["H", 0.8333, 0.5, 0.2434], ["H", 0.0, 0.8333, 0.2434], ["H", 0.0, 0.3333, 0.2434], ["Sr", 0.587, 0.8739, 0.7181], ["Sr", 0.3943, 0.3068, 0.6403], ["Sr", 0.1101, 0.4361, 0.6387], ["O", 0.3397, 0.0226, 0.6461], ["Be", 0.9149, 0.0543, 0.8364], ["Sr", 0.215, 0.3369, 0.7369], ["O", 0.6781, 0.4166, 0.8227], ["O", 0.7023, 0.5202, 0.9206], ["O", 0.9925, 0.3238, 0.7141], ["O", 0.4122, 0.5459, 0.8241], ["O", 0.9055, 0.6567, 0.797], ["Be", 0.6606, 0.996, 0.9565], ["O", 0.1156, 0.1832, 0.6472], ["Be", 0.7431, 0.5849, 0.811], ["Be", 0.9144, 0.2523, 0.6871], ["O", 0.5969, 0.1745, 0.9012], ["O", 0.8369, 0.9551, 0.6423], ["O", 0.202, 0.1773, 0.9213], ["Sr", 0.9866, 0.0635, 0.8948], ["O", 0.8805, 0.3135, 0.6626], ["Be", 0.7498, 0.8451, 0.825], ["O", 0.0263, 0.1881, 0.8491], ["O", 0.0789, 0.6204, 0.7101], ["O", 0.3595, 0.7075, 0.9628], ["Sr", 0.3928, 0.8119, 0.641], ["Be", 0.7203, 0.4849, 0.6163], ["O", 0.8398, 0.8735, 0.9243], ["Sr", 0.1952, 0.479, 0.9314], ["Be", 0.7165, 0.3215, 0.8048], ["Be", 0.2118, 0.6773, 0.7302], ["Be", 0.8167, 0.9858, 0.612], ["O", 0.994, 0.0241, 0.5994], ["Sr", 0.3903, 0.0675, 0.7575], ["O", 0.4217, 0.5847, 0.892], ["O", 0.9811, 0.1021, 0.7448], ["O", 0.8042, 0.1435, 0.9653], ["O", 0.6178, 0.8119, 0.8036], ["Be", 0.7759, 0.9931, 0.6667], ["Be", 0.2845, 0.9879, 0.9531], ["Be", 0.7497, 0.2649, 0.7521], ["O", 0.6701, 0.3431, 0.5999], ["O", 0.1756, 0.3074, 0.9659], ["O", 0.8442, 0.2989, 0.8122], ["Be", 0.8615, 0.7853, 0.7075], ["Sr", 0.0209, 0.8365, 0.8339], ["Be", 0.6934, 0.5186, 0.9538], ["O", 0.6218, 0.5762, 0.7878], ["O", 0.4738, 0.9992, 0.6013], ["O", 0.0607, 0.8865, 0.8811], ["O", 0.3567, 0.8935, 0.8471], ["Sr", 0.6701, 0.1792, 0.635], ["O", 0.8237, 0.1378, 0.6015], ["O", 0.1658, 0.3184, 0.6003], ["Sr", 0.8871, 0.5354, 0.6762], ["Sr", 0.4943, 0.7715, 0.854], ["Sr", 0.0405, 0.8958, 0.6364], ["O", 0.013, 0.5214, 0.6005], ["O", 0.756, 0.9715, 0.8481], ["Be", 0.1633, 0.1642, 0.9523], ["O", 0.9003, 0.7687, 0.6775], ["O", 0.823, 0.6619, 0.9669], ["O", 0.3597, 0.9619, 0.9279], ["Sr", 0.5879, 0.6985, 0.9288], ["Sr", 0.4631, 0.2958, 0.9287], ["Sr", 0.3143, 0.0506, 0.8808], ["O", 0.3959, 0.2903, 0.7531], ["Be", 0.0142, 0.4722, 0.7285], ["Sr", 0.6168, 0.5011, 0.8687], ["Sr", 0.0161, 0.5202, 0.7881], ["Be", 0.0539, 0.1302, 0.6771], ["O", 0.001, 0.8751, 0.7269], ["O", 0.9099, 0.964, 0.8109], ["O", 0.6689, 0.4589, 0.6463], ["O", 0.1103, 0.6779, 0.6462], ["O", 0.6659, 0.3582, 0.966], ["O", 0.8598, 0.4221, 0.7446], ["Be", 0.3962, 0.561, 0.6142], ["Sr", 0.6682, 0.6946, 0.6451], ["O", 0.167, 0.5408, 0.7489], ["Sr", 0.8546, 0.8156, 0.7688], ["O", 0.4875, 0.5014, 0.6005], ["O", 0.7121, 0.7223, 0.722], ["O", 0.1482, 0.1231, 0.7001], ["O", 0.9997, 0.3529, 0.8986], ["Be", 0.4254, 0.8677, 0.9479], ["O", 0.5154, 0.996, 0.9697], ["O", 0.1685, 0.8481, 0.9661], ["O", 0.6792, 0.8428, 0.6002], ["O", 0.1666, 0.8241, 0.6002], ["O", 0.3878, 0.5559, 0.6455], ["O", 0.7458, 0.7005, 0.8357], ["O", 0.5748, 0.9299, 0.9274], ["O", 0.3396, 0.8368, 0.728], ["Be", 0.8532, 0.9217, 0.9533], ["O", 0.8162, 0.643, 0.6028], ["O", 0.2989, 0.0269, 0.8026], ["O", 0.3941, 0.2839, 0.8608], ["O", 0.3314, 0.6474, 0.6001], ["O", 0.6966, 0.8682, 0.9684], ["O", 0.0108, 0.4976, 0.9634], ["Be", 0.3503, 0.0276, 0.6144], ["Sr", 0.4214, 0.3193, 0.8093], ["Sr", 0.9734, 0.7477, 0.9247], ["Be", 0.5237, 0.0337, 0.9164], ["Be", 0.0409, 0.0333, 0.7239], ["Sr", 0.8181, 0.3278, 0.9322], ["O", 0.6391, 0.2398, 0.776], ["Be", 0.0912, 0.6711, 0.6151], ["Sr", 0.6406, 0.4728, 0.7476], ["O", 0.7429, 0.1247, 0.7398], ["Sr", 0.2461, 0.3928, 0.8627], ["Sr", 0.8221, 0.2359, 0.8621], ["Sr", 0.1751, 0.87, 0.6945], ["O", 0.5278, 0.5046, 0.9644], ["O", 0.3187, 0.1419, 0.6], ["Be", 0.8982, 0.164, 0.7283], ["Be", 0.0868, 0.1722, 0.6158], ["O", 0.0063, 0.0165, 0.967], ["Be", 0.3467, 0.9621, 0.8227], ["Be", 0.5424, 0.6413, 0.8048], ["O", 0.3098, 0.1364, 0.9668], ["O", 0.8926, 0.0943, 0.6886], ["Sr", 0.762, 0.0681, 0.7903], ["O", 0.6129, 0.9319, 0.6698]]}, "definitions": "The barrier for holes is the channel's valence edge less the insulator's, and that for electrons is the insulator's conduction edge less the channel's. By our own rule, the glass's valence edge passes over one filled level for every 20 anions, which in oxides usually puts it 0.2 to 0.7 eV under the highest, and with nitrogen can put it further. Its conduction edge passes over up to as many empty levels that are spread over fewer than ten atoms.", "run_times": ["r²SCAN and HSE06 on the channel's crystal (8 atoms): 8 s on 16 vCPUs (Intel Xeon).", "melt, quench and vibrations of the glass with PET-MAD, 6 runs (120 atoms): 1,583 to 2,752 s each on 4 vCPUs (AMD EPYC, Intel Xeon).", "r²SCAN relaxation of the glass in the DFT code, 6 runs (120 atoms): 134 to 917 s each on 16 vCPUs (Intel Xeon).", "levels of the glass in the DFT code, once with HSE06 and twice with dielectric-dependent PBE0, 6 runs (120 atoms): 312 to 503 s each on 16 vCPUs (Intel Xeon).", "melt and quench of the insulator on the channel with PET-MAD, 10 runs (292 atoms): 798 to 3,548 s each on 16 vCPUs (AMD EPYC, Intel Xeon).", "r²SCAN relaxation of the stack in the DFT code, 10 runs (388 atoms): 260 to 775 s each on 16 vCPUs (Intel Xeon)."]}